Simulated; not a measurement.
{"formula": "AgCdInF6", "space_group": "P4_2nm", "property": "relaxed structure and formation energy", "method": {"name": "r²SCAN", "program": "dft", "known_error": "On oxides and halides in our tests, it missed measured formation enthalpies by 0.07 eV per atom and volumes by 1% on average. Its competing phases and elements may have used any of our builds. Put on one zero, their energies agreed within 0.13 meV per atom in nine of ten, but about one magnetic run in fifty ended in another state."}, "notes": ["A learned potential took the relaxation's first steps, and DFT finished it. No distortion of lower symmetry was looked for, except any that an order of spins or orbitals brings, so the crystal may be unstable against one.", "The hull is built from a list of measured and predicted phases of these elements, in the same method. Most of those were relaxed by a learned potential and then loosely by DFT, which in a few left the potential's cell as it was.", "In our tests the cohesive energies of 22 transition metals missed by 0.4 eV per atom on average, and a compound carries its elements' errors in proportion.", "A label such as F1 counts that element's sites, in the structure's order.", "Our list of phases has no other structure of this formula, so none was compared.", "r²SCAN puts Cu's and Ag's filled d levels too high, so such a compound's gap is typically 1 to 2 eV too narrow, and can close."], "structure": {"cell": {"a": 5.184, "c": 10.43}, "sites": [["Ag", "2a", 0, 0, 0], ["Cd", "2a", 0, 0, 0.3309], ["In", "2a", 0, 0, 0.666], ["F", "4c", 0.1778, 0.1778, 0.5085], ["F", "4c", 0.1997, 0.1997, 0.8084], ["F", "4c", 0.217, 0.217, 0.1795]], "relaxed_in": "r²SCAN", "before_relaxation": {"source": "a calculated one from the Alexandria database", "space_group": "P4_2nm", "cell": {"a": 5.268, "c": 10.629}, "sites": [["Ag", "2a", 0, 0, 0], ["Cd", "2a", 0, 0, 0.3307], ["In", "2a", 0, 0, 0.6659], ["F", "4c", 0.1777, 0.1777, 0.5085], ["F", "4c", 0.1992, 0.1992, 0.8081], ["F", "4c", 0.2174, 0.2174, 0.1795]]}}, "values": {"formation_energy_eV_per_atom": -2.315, "energy_above_hull_meV_per_atom": 33, "cohesive_energy_eV_per_atom": 3.6, "band_gap_eV": 1.48, "gap_is_direct": false, "least_direct_gap_eV": 1.63, "density_g_per_cm3": 5.32, "volume_Å3_per_atom": 15.57, "magnetic_order": "none", "dimensions_of_bonding": 3, "is_polar": true, "nearest_neighbours_Å": {"In–F": 2.08, "Cd–F": 2.21, "Ag–F": 2.36}, "neighbours": {"Ag": "6 F (2 at 2.36, 2 at 2.46 and 2 at 2.48 Å) [AgF₆ octahedron, angles 72 to 103°]", "Cd": "6 F (2 at 2.21, 2 at 2.24 and 2 at 2.27 Å) [CdF₆ octahedron, angles 70 to 100°]", "In": "6 F (2 at 2.08, 2 at 2.09 and 2 at 2.10 Å) [InF₆ octahedron, angles 77 to 97°]", "F1": "1 In at 2.10 Å, 1 Cd at 2.27 Å and 1 Ag at 2.36 Å", "F2": "1 In at 2.09 Å, 1 Cd at 2.21 Å and 1 Ag at 2.48 Å", "F3": "1 In at 2.08 Å, 1 Cd at 2.24 Å and 1 Ag at 2.46 Å"}, "shortest_distances_of_other_pairs_Å": {"Ag–Cd": 3.45, "Ag–In": 3.48, "Cd–In": 3.5}, "lowest_mixture_of_other_formulas": [{"formula": "Ag2InF5", "space_group": "Pnma", "share_of_atoms": 0.444, "formation_energy_eV_per_atom": -2.009, "structure_is_from": "Alexandria"}, {"formula": "CdF2", "space_group": "Fm-3m", "share_of_atoms": 0.333, "formation_energy_eV_per_atom": -2.495, "structure_is_from": "the Materials Project"}, {"formula": "InF3", "space_group": "R-3c", "share_of_atoms": 0.222, "formation_energy_eV_per_atom": -2.804, "structure_is_from": "the Materials Project"}], "energy_above_that_mixture_meV_per_atom": 33}, "notes_on_the_results": {"notes": ["Through its 6 F, Ag shares edges with 1 Cd and 1 In, and corners with 4 Cd and 4 In. Through its 6 F, Cd shares edges with 1 Ag and 1 In, and corners with 4 Ag and 4 In. Through its 6 F, In shares edges with 1 Ag and 1 Cd, and corners with 4 Ag and 4 Cd.", "The formation energy is relative to fcc Ag, hcp Cd, tetragonal In and F₂ molecules.", "No moments survive from a start with parallel spins.", "The band gap is indirect, from R to Γ. The least direct gap lies at Γ."]}, "run_times": {"relaxation_and_ground_state": ["The learned potential PET-MAD, first guess at the structure, which DFT may not use (18 atoms): 9 s on 4 vCPUs (AMD EPYC).", "r²SCAN single point, 2 runs (18 atoms): 23 s (75 k-points, spin-polarised) and 24 s (150 k-points) on 4 vCPUs (Intel Xeon).", "r²SCAN relaxation (18 atoms, 75 k-points, 3 steps): 9 s on 16 vCPUs (Intel Xeon).", "r²SCAN single point with band energies (18 atoms, 75 k-points, bands at 44 k-points): 11 s on 16 vCPUs (Intel Xeon).", "r²SCAN single point with band energies (18 atoms, 75 k-points, bands at 15 k-points): 23 s on 4 vCPUs (Intel Xeon).", "Together these used 11 vCPU-minutes."]}}